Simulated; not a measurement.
{"formula": "InI", "space_group": "Cmcm", "property": "the gap in a hybrid made for molecules, with unscreened exchange at long range", "method": {"name": "a long-range corrected hybrid, starting from the crystal as relaxed in r²SCAN+rVV10", "program": "dft", "settings": {"hybrid": "CAM-B3LYP"}, "run_in": "CAM-B3LYP", "as_run": ["The DFT code calculated the crystal as relaxed in r²SCAN+rVV10, with no atom moved, in CAM-B3LYP, which has 19% exact exchange at short range and 65% at long range, with parameters fitted to molecules."], "in_general": "CAM-B3LYP (Yanai et al., 2004) and LC-ωPBE (Vydrov and Scuseria, 2006) lack a crystal's screening. Spin–orbit coupling and zero-point motion are left out. Allowing for those, in our tests CAM-B3LYP's gaps were 1 to 3 eV too wide in semiconductors and main-group oxides, and LC-ωPBE's 4 to 5, reaching 5 and 7 with partly filled d shells. CAM-B3LYP was within about 1 eV in alkali halides and alkaline-earth fluorides. The DFT code gives the levels and the moments. Our own scripts find the band edges, taking levels between the k-mesh's points from a like hybrid of shorter range.", "caveats": ["Spin–orbit coupling, which is left out, may narrow this gap. In our tests on 207 iodides, pooled over methods from PBE and r²SCAN to hybrids and G₀W₀, it took 0.2 eV off the gap in the median, and up to 0.5."]}, "notes": ["The DFT code calculated the crystal as relaxed in r²SCAN+rVV10, with no atom moved, in CAM-B3LYP, which has 19% exact exchange at short range and 65% at long range, with parameters fitted to molecules."], "values": {"band_gap_by_CAM-B3LYP_in_eV": 3.9}, "structure": {"cell": {"a": 4.831, "b": 12.653, "c": 4.711}, "sites": [["In", "4c", 0, 0.0995, 0.25], ["I", "4c", 0, 0.353, 0.25]], "relaxed_in": "r²SCAN+rVV10", "starting_structure": "a measured one from the Crystallography Open Database"}, "notes_on_the_results": {"notes": ["Band gap (CAM-B3LYP): 3.90 eV, indirect, from a point near k = (0.56, 0, 0) to a point near k = (0, 1, 0.32). The least direct gap is 4.11 eV, at a point near k = (0, 1, 0.32). Spin–orbit coupling, which is left out, may narrow this gap. In our tests on 207 iodides, pooled over methods from PBE and r²SCAN to hybrids and G₀W₀, it took 0.2 eV off the gap in the median, and up to 0.5. r²SCAN+rVV10's own gap is 1.23 eV, and its least direct gap is 1.40 eV. Here k is in the reciprocal axes of the conventional cell."]}, "run_times": {"this_calculation": ["CAM-B3LYP single point (4 atoms, 162 k-points): 1.7 min on 16 vCPUs (Intel Xeon).", "The DFT code, double-range-separated hybrid single point with band energies (4 atoms, 162 k-points, bands at 9 k-points): 77 s on 16 vCPUs (AMD EPYC).", "Together these used 48 vCPU-minutes."]}}